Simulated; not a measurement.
{"subject": "A step of wet etching: the Zr–O bond of Zr(OH)₃–OZr(OH)₃, attacked in water by H₃PO₄, with 6 further water molecules", "context": "The cluster is a free molecule that stands for one site of ZrO₂, with no lattice to hold it. A metal starts with at most four neighbours here, fewer than it has in many solids, and so may react far more easily than its film. Its levels include its uptake of water, which is taken to be fast, so they aren't like for like with a nonmetal's. It can take up only the case's own few waters, which it shares with any second metal, so it may still have too few. The etchant is met in hot phosphoric acid. Clusters and etchants are crossed systematically, so this needn't be a workable etch, and one step's rate isn't a film's etch rate.", "cluster_smiles": "[OH][Zr]([OH])([OH])[O:2][Zr:1]([OH])([OH])[OH]", "etchant_smiles": "[OH:3]P(O)(O)=O", "numbered_atoms": "1 is the centre, 2 leaves it, and 3 or an atom like it attacks. Protons on N, O, S and halogens are free to move, so the names are of the starting forms.", "total_charge": 0, "method": {"search": "A learned potential (OrbMol-v2), with a correction for the solvent that we fitted to DFT, searched at random for the complexes, intermediates and saddles, with protons passing directly or by way of the other molecules. It kept only paths on which the named etchant breaks the named bond, though a water may bind the centre too, and which leave the cluster's other bonds whole. So an attack by another of the molecules, on another bond or on a capping group may be faster. It also left out structures with a further bridge to a metal, which can be much lower. Most of that search ran on a quicker network that we taught to copy the potential, which then refined the lowest. A second search tried more of the waters on each metal, and other ways of sharing them and their protons, at the minima and saddles of the likelier paths, and a third did so again at those that then seemed to decide the barrier. DFT converged those that seemed clearly lower, and ωB97M-V chose among them. B3LYP-D4 binds each of a metal's ligands about 10 kJ/mol more weakly than ωB97M-V. That, and its liking for H₃O⁺, were then allowed for in choosing those forms, the paths and the side wells. All structures are closed shells, so no path by way of radicals, or of the solid's own electrons and holes, was searched.", "structures_and_vibrations": "B3LYP-D4 in PySCF, in a C-PCM continuum of water with SMD's radii (but at least 2 Å for metals), then converged the lowest candidates, followed each saddle downhill to both its ends by relaxations in short steps, and gave the vibrations, by differences of its forces. Its basis is def2-SVP on H to F, and def2-TZVP on heavier atoms without the main groups' f functions, with diffuse functions on N, chalcogens and halogens. Every structure, vibration and energy here is from DFT or beyond. ", "energies": "Final energies are single points by PySCF, in the def2-TZVPD basis with density fitting, in SMD's continuum of water at 25 °C, with SMD18's radii for Br and I and at least 2 Å for each metal. Elements past Kr have def2's scalar-relativistic core potentials, and there is no other relativity, no spin–orbit coupling and no counterpoise correction. The second continuum is C-PCM, with 1.2 times the van der Waals radii (1.32 Å for H, and at least 2.4 Å for metals) and no surface tensions. The values in a vacuum are on the same structures. There most ions with two or more negative charges don't bind their last electrons, which only the basis holds in. CCSD(T) is a composite estimate of its basis limit in a vacuum, with ωB97M-V's solvation energy added: Hartree–Fock in quadruple zeta, MP2's correlation extrapolated from triple and quadruple zeta (both by PySCF), and Psi4's DLPNO-CCSD(T) less its local MP2 in triple zeta, with its normal cut-offs, but for a tight one on pairs and looser ones on triples. The bases are jun-cc-pV(n+d)Z for H, B to F and Al to Cl, cc-pwCVnZ for the d block, and aug-cc-pwCVnZ less its highest diffuse shell for the heavier p block, with core potentials from Cu on. The d block's outer cores and the heavier p block's d shells are correlated, and other cores are frozen. On 14 small reactions of ours, the local approximation was 0.014 eV (0.6% of their mean size) from canonical CCSD(T) on average, and at most 0.04 eV (3%), and bound every complex a little too weakly.", "charges_and_bond_orders": "Charges, Wiberg's bond orders (both in intrinsic atomic orbitals) and frontier levels are ωB97M-V's in SMD. Atoms are numbered by their lines in that point's own structure, and angles are in degrees.", "free_energies": "A free energy adds to each method's energy the zero-point and thermal terms of a rigid rotor and harmonic oscillator, with Grimme's free-rotor entropy for soft modes, at 1 mol/L. Each state is the lowest arrangement that was found for it, with no symmetry number or entropy of conformers, so values are for one bond. Changes of conformer and of hydrogen bonds, the moves of protons away from an intermediate's centre or within the reactants' and products' complexes, and a metal's uptake of water are all taken to be fast.", "barriers_and_rates": "The barrier is the largest rise in free energy along the path, from the separate reactants, their complex, or any intermediate that is reached before that rise's top. B3LYP-D4, with estimated thermal terms, judges which minima off the path are so reached. But where such a minimum seemed deep enough to raise the barrier, and its way in lay within about 30 kJ/mol of that top, ωB97M-V at 25 °C settles it for all methods. Every method's barrier is along the path that is lowest by ωB97M-V, which needn't be its own lowest. Rates are Eyring's, with no tunnelling or recrossing. The continuum is that of pure water at 25 °C at every temperature, which is a rough stand-in for a hot or concentrated bath, and its own entropy is counted in the energy. Bringing molecules together costs a gas's entropy here, so a barrier from the separate reactants probably grows too fast with temperature, by roughly 15 kJ/mol in 100 K, and these rates give no reliable activation energy."}, "known_errors": "These calculations missed their check against measurements, in every method. On 31 measured rates of molecules in water, ωB97M-V's barriers are 13 kJ/mol (17%) off on average, which is over a hundredfold in rate. It orders 49 of 53 clearly different pairs of molecules' rates rightly, but its differences are about as far off as the measured ones are large. Against 19 etch rates of Si, Ge and their compounds, each taken as one site's barrier, it's 27 kJ/mol (30%) off, and orders only 16 of 21 clear pairs rightly, so it doesn't predict selectivities. Its 22 activation energies are 30 kJ/mol (51%) too low on average. No molecule tested an oxidation, fluoride's attack on Si, or any bond of Si or Ge but Si–O, and nothing tested HfO₂, ZrO₂, a low-k film or any III–V compound but AlN. For metals, ωB97M-V's barriers are 15 kJ/mol (29%) too low on average for eight exchanges on dissolved Al and Ga. Against nine etch rates of metals' oxides they are 44 (54%) too low, and order only 8 of 14 clear pairs rightly. In our own tests, three new searches in place of the one, with an earlier and less thorough way of following them up, moved 102 barriers by 4 kJ/mol (6%) on average, 13 of them by over 10, and by at most 26. Converging and vibrating the structures again in a triple-zeta basis on every atom moved 21 smaller cases' barriers by 1.2 kJ/mol (1.4%) on average, and by at most 4. The forces leave out the grid's response. Adding it, on a finer grid, moved 34 structures' free energies by 0.3 kJ/mol on average (0.4% of a typical barrier), and by at most 3.", "separate_reactants": {"about": "The zero of every level is the cluster alone at 1 mol/L, and the etchant together with its waters at 1 mol/L, each in the continuum. Its metal has taken up no more water there, so the other levels include any that it then binds.", "cluster": {"centre": "Zr6", "centre's_charge": 1.84, "centre's_neighbours": [{"atoms": "Zr6–O5", "group": "O(Zr), which leaves", "length_ang": 1.965, "bond_order": 0.93, "charge": -0.84, "hydrogen_bonds_accepted": 0}, {"atoms": "Zr6–O7", "group": "OH", "length_ang": 2.01, "bond_order": 0.8, "charge": -0.86, "hydrogen_bonds_accepted": 1, "angle_from_the_leaving_atom": 103}, {"atoms": "Zr6–O8", "group": "OH", "length_ang": 1.994, "bond_order": 0.86, "charge": -0.87, "hydrogen_bonds_accepted": 0, "angle_from_the_leaving_atom": 111}, {"atoms": "Zr6–O9", "group": "OH", "length_ang": 1.986, "bond_order": 0.89, "charge": -0.86, "hydrogen_bonds_accepted": 0, "angle_from_the_leaving_atom": 114}], "highest_filled_eV": -10.892, "lowest_empty_eV": 0.507}, "etchant_with_its_waters": {"molecules": "H₃PO₄ + 6 H₂O", "highest_filled_eV": -11.023}}, "mechanism": "binding first: the metal takes a new group, beside its waters or in place of one, and the bond breaks afterwards", "lowest_path_found": [{"point": "the reactants' complex", "molecules": "Zr₂H₁₅O₁₁⁺ + H₂PO₄⁻ + 2 H₂O", "free_energy_at_25_C_kJ_per_mol": {"ωB97M-V": -124.2, "PBE0-D3(BJ)": -97.4, "r²SCAN-D4": -117.1, "LC-ωPBE-D3(BJ)": -125.4, "ωB97M-V in C-PCM": -147.1}, "energy_without_thermal_terms_by_ωB97M-V_kJ_per_mol": -214.7, "centre": "Zr6", "centre's_charge": 1.76, "centre's_neighbours": [{"atoms": "Zr6–O5", "group": "OH(Zr), which leaves", "length_ang": 2.153, "bond_order": 0.5, "charge": -0.82, "hydrogen_bonds_accepted": 0}, {"atoms": "Zr6–O7", "group": "OH₂", "length_ang": 2.261, "bond_order": 0.36, "charge": -0.72, "hydrogen_bonds_accepted": 0, "angle_from_the_leaving_atom": 81}, {"atoms": "Zr6–O8", "group": "OH₂", "length_ang": 2.253, "bond_order": 0.37, "charge": -0.72, "hydrogen_bonds_accepted": 0, "angle_from_the_leaving_atom": 83}, {"atoms": "Zr6–O9", "group": "OH", "length_ang": 2.071, "bond_order": 0.65, "charge": -0.81, "hydrogen_bonds_accepted": 2, "angle_from_the_leaving_atom": 90}, {"atoms": "Zr6–O17", "group": "OH", "length_ang": 2.043, "bond_order": 0.74, "charge": -0.82, "hydrogen_bonds_accepted": 1, "angle_from_the_leaving_atom": 96}, {"atoms": "Zr6–O19", "group": "OH", "length_ang": 1.988, "bond_order": 0.92, "charge": -0.82, "hydrogen_bonds_accepted": 0, "angle_from_the_leaving_atom": 161}]}, {"point": "saddle 1", "what": "Between the two ends of its descents, Zr6–O10 forms.", "unstable_mode_per_cm": "82i", "that_mode_mostly_changes": ["Zr6–O10"], "free_energy_at_25_C_kJ_per_mol": {"ωB97M-V": -87.2, "PBE0-D3(BJ)": -42.4, "r²SCAN-D4": -73.3, "LC-ωPBE-D3(BJ)": -80.2, "ωB97M-V in C-PCM": -109.2}, "energy_without_thermal_terms_by_ωB97M-V_kJ_per_mol": -193.1, "centre": "Zr6", "centre's_charge": 1.76, "centre's_neighbours": [{"atoms": "Zr6–O5", "group": "OH(Zr), which leaves", "length_ang": 2.116, "bond_order": 0.56, "charge": -0.79, "hydrogen_bonds_accepted": 0}, {"atoms": "Zr6–O1", "group": "OH₂", "length_ang": 2.357, "bond_order": 0.29, "charge": -0.69, "hydrogen_bonds_accepted": 0, "angle_from_the_leaving_atom": 144}, {"atoms": "Zr6–O7", "group": "OH", "length_ang": 2.05, "bond_order": 0.73, "charge": -0.82, "hydrogen_bonds_accepted": 1, "angle_from_the_leaving_atom": 101}, {"atoms": "Zr6–O8", "group": "OH₂", "length_ang": 2.354, "bond_order": 0.31, "charge": -0.72, "hydrogen_bonds_accepted": 0, "angle_from_the_leaving_atom": 77}, {"atoms": "Zr6–O9", "group": "OH₂", "length_ang": 2.277, "bond_order": 0.35, "charge": -0.71, "hydrogen_bonds_accepted": 0, "angle_from_the_leaving_atom": 84}, {"atoms": "Zr6–O10", "group": "O(P)", "length_ang": 2.957, "bond_order": 0.12, "charge": -1.1, "hydrogen_bonds_accepted": 1, "angle_from_the_leaving_atom": 74}, {"atoms": "Zr6–O17", "group": "OH", "length_ang": 2.021, "bond_order": 0.83, "charge": -0.87, "hydrogen_bonds_accepted": 0, "angle_from_the_leaving_atom": 137}, {"atoms": "Zr6–O18", "group": "OH₂", "length_ang": 2.308, "bond_order": 0.34, "charge": -0.71, "hydrogen_bonds_accepted": 0, "angle_from_the_leaving_atom": 78}]}, {"point": "intermediate 1", "what": "an intermediate with the bond whole, and a new group other than water on the metal", "molecules": "Zr₂H₁₅PO₁₄ + 3 H₂O", "free_energy_at_25_C_kJ_per_mol": {"ωB97M-V": -135.3, "PBE0-D3(BJ)": -103.9, "r²SCAN-D4": -124.1, "LC-ωPBE-D3(BJ)": -133.1, "ωB97M-V in C-PCM": -157.5}, "energy_without_thermal_terms_by_ωB97M-V_kJ_per_mol": -246.2, "centre": "Zr6", "centre's_charge": 1.75, "centre's_neighbours": [{"atoms": "Zr6–O5", "group": "OH(Zr), which leaves", "length_ang": 2.172, "bond_order": 0.46, "charge": -0.83, "hydrogen_bonds_accepted": 0}, {"atoms": "Zr6–O7", "group": "OH", "length_ang": 1.955, "bond_order": 1.01, "charge": -0.79, "hydrogen_bonds_accepted": 0, "angle_from_the_leaving_atom": 172}, {"atoms": "Zr6–O8", "group": "OH₂", "length_ang": 2.259, "bond_order": 0.36, "charge": -0.71, "hydrogen_bonds_accepted": 0, "angle_from_the_leaving_atom": 80}, {"atoms": "Zr6–O9", "group": "OH₂", "length_ang": 2.298, "bond_order": 0.33, "charge": -0.73, "hydrogen_bonds_accepted": 0, "angle_from_the_leaving_atom": 86}, {"atoms": "Zr6–O10", "group": "O(P)", "length_ang": 2.043, "bond_order": 0.72, "charge": -0.94, "hydrogen_bonds_accepted": 0, "angle_from_the_leaving_atom": 85}, {"atoms": "Zr6–O17", "group": "OH", "length_ang": 2.073, "bond_order": 0.66, "charge": -0.81, "hydrogen_bonds_accepted": 2, "angle_from_the_leaving_atom": 84}]}, {"point": "saddle 2", "what": "Between the two ends of its descents, Zr6–O5 breaks.", "unstable_mode_per_cm": "82i", "that_mode_mostly_changes": ["O5–Zr6"], "free_energy_at_25_C_kJ_per_mol": {"ωB97M-V": -82.5, "PBE0-D3(BJ)": -58.8, "r²SCAN-D4": -75.8, "LC-ωPBE-D3(BJ)": -82.9, "ωB97M-V in C-PCM": -88.9}, "energy_without_thermal_terms_by_ωB97M-V_kJ_per_mol": -176.8, "centre": "Zr6", "centre's_charge": 1.8, "centre's_neighbours": [{"atoms": "Zr6–O5", "group": "OH(Zr), which leaves", "length_ang": 3.261, "bond_order": 0.05, "charge": -0.8, "hydrogen_bonds_accepted": 1}, {"atoms": "Zr6–O7", "group": "OH", "length_ang": 2.059, "bond_order": 0.68, "charge": -0.84, "hydrogen_bonds_accepted": 1, "angle_from_the_leaving_atom": 70}, {"atoms": "Zr6–O8", "group": "OH", "length_ang": 1.972, "bond_order": 0.95, "charge": -0.82, "hydrogen_bonds_accepted": 0, "angle_from_the_leaving_atom": 163}, {"atoms": "Zr6–O9", "group": "OH", "length_ang": 2.051, "bond_order": 0.71, "charge": -0.84, "hydrogen_bonds_accepted": 1, "angle_from_the_leaving_atom": 94}, {"atoms": "Zr6–O14", "group": "O(P)", "length_ang": 2.028, "bond_order": 0.72, "charge": -0.94, "hydrogen_bonds_accepted": 0, "angle_from_the_leaving_atom": 73}, {"atoms": "Zr6–O17", "group": "OH₂", "length_ang": 2.245, "bond_order": 0.37, "charge": -0.73, "hydrogen_bonds_accepted": 0, "angle_from_the_leaving_atom": 69}]}, {"point": "the products' complex", "molecules": "ZrH₈PO₉⁻ + ZrH₉O₆⁺ + 2 H₂O", "free_energy_at_25_C_kJ_per_mol": {"ωB97M-V": -130.5, "PBE0-D3(BJ)": -100.6, "r²SCAN-D4": -119.8, "LC-ωPBE-D3(BJ)": -130.3, "ωB97M-V in C-PCM": -158.3}, "energy_without_thermal_terms_by_ωB97M-V_kJ_per_mol": -214.5, "centre": "Zr6", "centre's_charge": 1.71, "centre's_neighbours": [{"atoms": "Zr6–O5", "group": "OH₂(Zr), which leaves", "length_ang": 5.874, "bond_order": 0, "charge": -0.73, "hydrogen_bonds_accepted": 0}, {"atoms": "Zr6–O7", "group": "OH", "length_ang": 2.003, "bond_order": 0.86, "charge": -0.86, "hydrogen_bonds_accepted": 0}, {"atoms": "Zr6–O8", "group": "OH", "length_ang": 2.013, "bond_order": 0.84, "charge": -0.87, "hydrogen_bonds_accepted": 0}, {"atoms": "Zr6–O9", "group": "OH", "length_ang": 2.072, "bond_order": 0.66, "charge": -0.84, "hydrogen_bonds_accepted": 1}, {"atoms": "Zr6–O14", "group": "O(P)", "length_ang": 2.064, "bond_order": 0.62, "charge": -0.95, "hydrogen_bonds_accepted": 0}, {"atoms": "Zr6–O17", "group": "OH₂", "length_ang": 2.309, "bond_order": 0.31, "charge": -0.75, "hydrogen_bonds_accepted": 0}, {"atoms": "Zr6–O20", "group": "OH₂", "length_ang": 2.295, "bond_order": 0.32, "charge": -0.73, "hydrogen_bonds_accepted": 0}]}], "barrier": {"at_25_C_kJ_per_mol": {"ωB97M-V": 61.7, "PBE0-D3(BJ)": 56.4, "r²SCAN-D4": 57.9, "LC-ωPBE-D3(BJ)": 56.2, "ωB97M-V in C-PCM": 83.0}, "range_over_the_methods_kJ_per_mol": 26.8, "that_range_as_percent_of_ωB97M-V's_barrier": 43, "by_ωB97M-V_it_runs": "from intermediate 2, a side well that is reached more easily than that top, to saddle 2", "its_parts_by_ωB97M-V_kJ_per_mol": {"energy_in_a_vacuum": 147.1, "the_continuum": -75.1, "zero_point_energy": -7.5, "thermal_enthalpy": 1.2, "minus_T_times_entropy": -4.0}, "the_same_rise_by_the_structures'_B3LYP-D4_kJ_per_mol": 45.2}, "rates": [{"celsius": 25, "barrier_by_ωB97M-V_kJ_per_mol": 61.7, "log10_of_the_rate_per_second_with_1_mol_per_L_of_etchant": {"ωB97M-V": 2.0, "PBE0-D3(BJ)": 2.9, "r²SCAN-D4": 2.6, "LC-ωPBE-D3(BJ)": 3.0, "ωB97M-V in C-PCM": -1.7}}, {"celsius": 80, "barrier_by_ωB97M-V_kJ_per_mol": 61.4, "log10_of_the_rate_per_second_with_1_mol_per_L_of_etchant": {"ωB97M-V": 3.8, "PBE0-D3(BJ)": 4.6, "r²SCAN-D4": 4.3, "LC-ωPBE-D3(BJ)": 4.6, "ωB97M-V in C-PCM": 0.6}}, {"celsius": 160, "barrier_by_ωB97M-V_kJ_per_mol": 61.0, "log10_of_the_rate_per_second_with_1_mol_per_L_of_etchant": {"ωB97M-V": 5.6, "PBE0-D3(BJ)": 6.0, "r²SCAN-D4": 6.1, "LC-ωPBE-D3(BJ)": 6.3, "ωB97M-V in C-PCM": 3.0}}], "other_minima": [{"point": "intermediate 2", "what": "an intermediate with the bond whole, and a new group other than water on the metal", "molecules": "Zr₂H₁₅PO₁₄ + 3 H₂O", "free_energy_at_25_C_kJ_per_mol": {"ωB97M-V": -144.2, "PBE0-D3(BJ)": -115.2, "r²SCAN-D4": -133.8, "LC-ωPBE-D3(BJ)": -139.1, "ωB97M-V in C-PCM": -171.9}, "energy_without_thermal_terms_by_ωB97M-V_kJ_per_mol": -248.8, "centre": "Zr6", "centre's_charge": 1.72, "centre's_neighbours": [{"atoms": "Zr6–O5", "group": "O(Zr), which leaves", "length_ang": 1.981, "bond_order": 0.9, "charge": -0.8, "hydrogen_bonds_accepted": 0}, {"atoms": "Zr6–O7", "group": "OH", "length_ang": 2.091, "bond_order": 0.62, "charge": -0.83, "hydrogen_bonds_accepted": 2, "angle_from_the_leaving_atom": 96}, {"atoms": "Zr6–O8", "group": "OH₂", "length_ang": 2.272, "bond_order": 0.35, "charge": -0.72, "hydrogen_bonds_accepted": 0, "angle_from_the_leaving_atom": 84}, {"atoms": "Zr6–O9", "group": "OH", "length_ang": 1.993, "bond_order": 0.9, "charge": -0.84, "hydrogen_bonds_accepted": 0, "angle_from_the_leaving_atom": 103}, {"atoms": "Zr6–O14", "group": "O(P)", "length_ang": 2.158, "bond_order": 0.48, "charge": -0.97, "hydrogen_bonds_accepted": 1, "angle_from_the_leaving_atom": 97}, {"atoms": "Zr6–O17", "group": "OH₂", "length_ang": 2.321, "bond_order": 0.3, "charge": -0.74, "hydrogen_bonds_accepted": 0, "angle_from_the_leaving_atom": 165}]}], "net_reaction": {"about": "That bond's reaction with the neutral reagent, between separate molecules in the continuum with no explicit water, each at 1 mol/L but for water, which is pure. Against eight measured equilibria, ωB97M-V's net reactions are 28 kJ/mol (109%) too favourable for the four in which HF replaces a borate's OH, and 6 (47%) off on average for the rest.", "smiles": "O=P(O)(O)O + [OH][Zr]([OH])([OH])[O][Zr]([OH])([OH])[OH] >> O=P(O)(O)[O][Zr]([OH])([OH])[OH] + [OH][Zr]([OH])([OH])[OH]", "free_energy_at_25_C_kJ_per_mol": {"ωB97M-V": -19.7, "PBE0-D3(BJ)": -18.8, "r²SCAN-D4": -15.9, "LC-ωPBE-D3(BJ)": -23.1, "CCSD(T)": -13.1, "ωB97M-V in C-PCM": -10.2}, "energy_without_thermal_terms_by_ωB97M-V_kJ_per_mol": -13.8}, "other_saddles_or_held_points": {"about": "These are the structures' own B3LYP-D4 energies, with no thermal terms, above the reactants' complex. None is on the paths above.", "list": [{"between": ["intermediate 2", "intermediate 1"], "is_a_saddle": true, "energy_kJ_per_mol": -2.7, "changing_bonds_ang": ["O–H 1.31", "O–H 1.14"]}, {"between": ["intermediate 1", "an intermediate with the bond whole, and a new group other than water on the metal"], "is_a_saddle": true, "energy_kJ_per_mol": 33.7, "changing_bonds_ang": ["O–H 1.22", "O–H 1.22"]}, {"between": ["the products' complex", "an intermediate with the bond whole, and a new group other than water on the metal"], "is_a_saddle": false, "energy_kJ_per_mol": 39.7, "changing_bonds_ang": ["O–Zr 3.79"]}, {"between": ["intermediate 2", "an intermediate with the bond whole, and a new group other than water on the metal"], "is_a_saddle": true, "energy_kJ_per_mol": 40.8, "changing_bonds_ang": ["O–H 1.12", "O–H 1.34"]}, {"between": ["the reactants' complex", "intermediate 2"], "is_a_saddle": true, "energy_kJ_per_mol": 52.5, "changing_bonds_ang": ["Zr–O 3.23"]}, {"between": ["the reactants' complex", "an intermediate with the bond whole, and a new group other than water on the metal"], "is_a_saddle": true, "energy_kJ_per_mol": 82.5, "changing_bonds_ang": ["Zr–O 3.47"]}]}, "starts_in_the_search": 9583, "series": ["M(OH)₃–OM(OH)₃, in which what changes is the element M", "Zr(OH)₃–OZr(OH)₃ with each etchant"], "structures_ang": {"the separate cluster": ["O -2.193 0.197 0.410", "Zr -0.830 1.626 0.613", "O -0.705 2.315 2.484", "O -1.152 3.175 -0.607", "O 0.803 0.642 0.095", "Zr 1.154 -1.198 -0.498", "O -0.678 -2.026 -0.481", "O 2.355 -2.143 0.782", "O 2.017 -1.304 -2.283", "H -1.859 -0.671 0.086", "H -0.730 1.782 3.292", "H -1.416 3.128 -1.537", "H -1.011 -2.685 -1.108", "H 2.250 -2.194 1.743", "H 1.997 -0.644 -2.992"], "the reactants' complex": ["O 1.261 -0.420 2.253", "Zr -0.816 0.552 2.008", "O 0.207 2.309 1.851", "O -1.065 0.505 3.976", "O -0.550 -0.036 -0.064", "Zr 0.435 0.575 -1.878", "O 0.606 2.495 -0.696", "O -1.634 1.261 -2.447", "O 2.226 -0.185 -1.168", "O 0.981 -4.703 0.263", "P 0.711 -3.348 -0.297", "O 0.947 -3.357 -1.872", "O 1.824 -2.337 0.279", "O -0.663 -2.746 -0.032", "O -3.724 1.031 -0.923", "O -1.386 -1.646 2.168", "O 0.070 -1.149 -2.912", "O 3.207 1.004 1.078", "O 1.108 1.722 -3.357", "O -2.669 1.228 1.497", "H 1.374 -1.235 1.713", "H 1.008 2.505 2.358", "H -1.212 -0.115 4.702", "H 1.206 3.204 -0.968", "H -2.460 1.167 -1.869", "H 2.964 -0.307 -1.783", "H -3.303 1.531 2.163", "H 0.597 -2.517 -2.328", "H 1.996 -1.526 -0.302", "H 2.893 0.654 0.204", "H -1.788 1.970 -3.088", "H -1.140 -2.116 2.979", "H -1.102 -2.218 1.382", "H -0.658 -1.020 -0.163", "H -0.686 -1.268 -3.504", "H -4.112 0.146 -0.997", "H 2.999 1.951 1.057", "H 0.508 2.517 0.311", "H 1.205 2.665 -3.539", "H -3.363 1.086 0.010", "H 1.999 0.173 1.935"], "saddle 1": ["O 0.245 3.749 -1.111", "Zr -0.167 -0.882 2.426", "O -0.978 -1.729 4.023", "O 1.546 -1.923 2.408", "O 0.281 -0.231 0.397", "Zr -0.259 1.480 -0.724", "O -1.673 2.320 0.498", "O 1.013 2.396 1.032", "O 1.922 1.429 -1.378", "O 0.138 -0.706 -2.676", "P 0.028 -2.090 -2.073", "O -1.340 -2.326 -1.401", "O 1.162 -2.400 -1.094", "O 0.137 -3.110 -3.335", "O 3.259 -0.795 -0.991", "O -2.117 0.334 2.164", "O -0.703 1.894 -2.652", "O -2.126 0.144 -0.962", "O -1.373 -2.381 1.206", "O 0.530 0.905 3.148", "H 0.164 4.356 -0.357", "H -1.749 -2.169 4.402", "H 2.231 -1.883 1.726", "H -1.447 3.127 0.982", "H 0.867 1.872 1.880", "H 2.453 0.581 -1.236", "H -1.918 -0.823 -1.157", "H -1.505 -3.281 1.536", "H 0.706 -0.988 -0.073", "H 3.885 -0.970 -1.709", "H 2.527 -1.472 -1.096", "H -2.026 1.136 1.560", "H -1.338 -2.418 0.193", "H -0.654 1.052 -3.141", "H 2.057 1.684 -2.303", "H 1.963 2.344 0.846", "H -2.699 0.448 -1.682", "H -2.872 -0.172 1.826", "H -0.274 4.135 -1.835", "H 0.041 1.407 3.817", "H 0.062 -4.045 -3.083"], "intermediate 1": ["O 3.107 -1.407 0.749", "Zr -0.502 -0.583 2.048", "O -1.631 -0.838 3.666", "O 1.004 -1.834 2.497", "O 0.137 -0.001 0.087", "Zr -0.137 1.573 -1.384", "O -0.359 3.158 -2.507", "O -0.298 2.775 0.522", "O 2.064 2.100 -0.980", "O 0.563 0.194 -2.719", "P 1.086 -1.296 -2.828", "O -0.203 -2.123 -3.330", "O 1.445 -1.771 -1.427", "O 2.136 -1.438 -3.885", "O 2.870 1.276 1.362", "O -2.427 0.359 1.247", "O -2.127 1.001 -1.297", "O -1.424 -2.348 0.898", "O -2.225 -1.687 -1.567", "O 0.329 1.253 2.543", "H 2.412 -1.647 1.408", "H -2.505 -0.599 4.000", "H 0.970 -2.718 2.888", "H -0.454 4.022 -2.921", "H 2.643 -1.515 -0.113", "H 2.419 1.803 -0.077", "H -0.865 -3.137 0.828", "H -0.977 -2.026 -2.712", "H -1.749 -2.148 -0.027", "H 3.019 0.318 1.157", "H 0.120 3.650 0.548", "H -3.285 -0.036 1.463", "H -3.106 -1.996 -1.828", "H -2.832 1.515 -1.719", "H -2.278 -0.693 -1.530", "H -0.043 2.286 1.372", "H 0.619 -0.750 -0.368", "H -2.439 0.612 0.277", "H 2.699 1.788 -1.644", "H 2.023 1.288 1.867", "H 0.204 1.617 3.432"], "saddle 2": ["O -0.314 -2.067 -1.399", "Zr -1.632 -1.346 0.307", "O -1.887 -3.117 1.142", "O -4.159 0.088 -2.398", "O 0.131 -0.747 1.091", "Zr 1.815 1.040 -1.055", "O 2.033 -0.958 -1.501", "O 3.257 2.010 -1.988", "O 0.319 1.053 -2.457", "O 0.050 1.512 2.365", "P -0.282 2.629 1.246", "O -1.683 2.384 0.708", "O -0.036 3.966 1.873", "O 0.763 2.328 0.106", "O 2.725 1.818 3.008", "O -1.805 0.480 -1.050", "O 3.072 0.501 0.726", "O 2.587 -2.036 1.561", "O -2.785 -0.215 1.488", "O -3.217 -2.079 -1.182", "H -0.676 -2.154 -2.293", "H -2.291 -3.988 1.053", "H -3.321 0.454 -2.028", "H 0.615 -1.663 -1.480", "H 3.306 2.966 -2.136", "H 0.403 0.534 -3.270", "H -3.703 -1.384 -1.709", "H -4.056 0.128 -3.361", "H -1.800 1.289 -0.439", "H 2.943 2.762 2.996", "H 1.743 1.780 2.936", "H -1.033 0.639 -1.678", "H 0.942 -1.275 1.229", "H 3.010 -0.436 1.037", "H 3.009 1.063 1.552", "H 2.812 -2.276 2.473", "H 0.087 0.587 1.947", "H -2.631 0.750 1.475", "H 2.679 -1.511 -1.037", "H -3.870 -2.725 -0.872", "H 2.882 -2.783 1.016"], "the products' complex": ["O -0.659 -1.713 0.971", "Zr -2.395 -1.333 -0.043", "O -3.602 -2.665 0.745", "O -1.738 0.663 -0.710", "O -3.062 0.068 1.650", "Zr 2.056 0.987 -1.082", "O 3.331 0.082 -2.334", "O 2.574 2.874 -1.550", "O 0.331 0.861 -2.222", "O 0.863 2.574 2.891", "P 0.192 1.620 1.936", "O 0.243 0.174 2.632", "O -1.264 1.944 1.598", "O 0.985 1.488 0.610", "O 3.526 2.365 2.605", "O -1.849 -2.158 -1.800", "O 1.594 -1.178 -0.426", "O 0.725 -2.664 -2.498", "O -4.316 -0.552 -1.092", "O 3.717 0.789 0.490", "H -0.538 -2.563 1.421", "H -4.415 -2.771 1.255", "H -1.550 1.298 0.035", "H 3.780 -0.771 -2.388", "H 2.256 3.693 -1.145", "H -0.937 0.716 -1.347", "H 3.679 1.376 1.306", "H -0.123 -0.551 2.048", "H 0.293 0.225 -2.951", "H 3.880 1.959 3.410", "H 2.545 2.463 2.768", "H -2.461 -2.401 -2.510", "H -3.235 -0.350 2.508", "H 1.400 -1.747 -1.219", "H 0.800 -1.320 0.152", "H -0.233 -2.483 -2.305", "H -2.409 0.822 1.806", "H -5.177 -0.733 -0.680", "H -4.340 0.376 -1.378", "H 4.638 0.770 0.190", "H 0.898 -2.234 -3.349"], "intermediate 2": ["O 0.762 0.734 3.452", "Zr -0.292 1.574 1.560", "O 1.834 1.144 0.749", "O -2.182 1.494 2.333", "O -0.734 1.817 -0.345", "Zr -0.468 0.894 -2.077", "O 1.615 0.787 -1.929", "O -2.708 0.526 -1.975", "O -0.544 2.388 -3.395", "O 2.102 -1.770 -1.492", "P 0.600 -2.336 -1.646", "O 0.456 -3.457 -0.648", "O 0.339 -2.703 -3.096", "O -0.304 -1.103 -1.276", "O -3.801 0.454 0.420", "O -0.548 -0.653 1.315", "O -0.695 -0.459 -3.949", "O 0.209 3.395 2.161", "O 2.690 -0.826 2.429", "O 0.985 -2.824 1.874", "H 1.540 0.145 3.257", "H 2.313 0.407 1.194", "H -2.584 2.221 2.832", "H 2.179 1.379 -2.447", "H -3.088 -0.203 -2.488", "H 2.118 -0.792 -1.709", "H 1.865 0.990 -0.235", "H 0.815 -3.139 0.937", "H -0.456 2.456 -4.354", "H -3.136 0.503 -1.062", "H -4.650 0.920 0.452", "H -0.520 -0.888 0.343", "H -0.026 -1.370 1.750", "H -0.344 -0.140 -4.793", "H -0.304 -1.376 -3.779", "H -3.245 0.863 1.138", "H 0.626 3.841 2.909", "H 2.207 -1.670 2.242", "H 3.556 -1.065 2.791", "H 0.755 -3.556 2.464", "H 1.066 1.394 4.095"]}, "run_times": ["search by a learned potential (OrbMol-v2) plus a model of solvation (41 atoms): 1,193 s on 32 vCPUs (AMD EPYC).", "convergence of saddles, with the descents to their ends, by B3LYP-D4 in C-PCM water, in PySCF, 18 runs (41 atoms): 940 to 4,932 s each on 32 vCPUs (AMD EPYC, Intel Xeon).", "relaxation of the lowest candidates by B3LYP-D4 in C-PCM water, in PySCF, 8 runs (41 atoms): 455 to 3,227 s each on 32 vCPUs (AMD EPYC, Intel Xeon).", "search by a learned potential (OrbMol-v2) plus a model of solvation, 7 runs (14 to 41 atoms): 165 to 4,708 s each on 16 vCPUs (AMD EPYC, Intel Xeon).", "vibrations by B3LYP-D4 in C-PCM water, in PySCF, 14 runs (41 atoms): 1,736 to 2,706 s each on 32 vCPUs (AMD EPYC, Intel Xeon).", "def2-TZVPD single points in PySCF, in four functionals in SMD water, and in ωB97M-V also in C-PCM and a vacuum, 11 runs (41 atoms): 1,404 to 1,818 s each on 16 vCPUs (AMD EPYC, Intel Xeon).", "relaxation of the lowest candidates by B3LYP-D4 in C-PCM water, in PySCF, 4 runs (14 to 26 atoms): 233 to 778 s each on 8 vCPUs (AMD EPYC).", "vibrations by B3LYP-D4 in C-PCM water, in PySCF, 4 runs (14 to 26 atoms): 203 to 778 s each on 16 vCPUs (AMD EPYC, Intel Xeon).", "def2-TZVPD single points in PySCF, in four functionals in SMD water, and in ωB97M-V also in C-PCM and a vacuum, 6 runs (8 to 26 atoms): 120 to 909 s each on 4 vCPUs (AMD EPYC, Intel Xeon).", "search by a learned potential (OrbMol-v2) plus a model of solvation, 2 runs (8 to 9 atoms): 161 to 228 s each on 4 vCPUs (AMD EPYC).", "relaxation of the lowest candidates by B3LYP-D4 in C-PCM water, in PySCF, 2 runs (8 to 9 atoms): 66 to 136 s each on 4 vCPUs (AMD EPYC).", "vibrations by B3LYP-D4 in C-PCM water, in PySCF, 2 runs (8 to 9 atoms): 79 to 128 s each on 4 vCPUs (AMD EPYC)."]}